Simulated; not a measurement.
{"formula": "Ca4CePu3N8", "space_group": "R-3m", "property": "electric field gradients and quadrupole couplings", "method": {"name": "r²SCAN", "program": "dft", "known_error": "In our tests on 74 crystals, none a known magnet or with a U, 83 quadrupole couplings lay typically 10% from the measured ones, but small ones can be far off, and in four salts with nearly degenerate d orbitals Fe's Mössbauer splittings were mostly 1.6 to 3 times too large."}, "notes": ["The gradients are for atoms at rest. Vzz is the tensor's principal value of largest size. A coupling is the size of eQVzz/h, for the isotope's tabulated quadrupole moment Q (Stone, IAEA, INDC(NDS)-0833, 2021). A site's number counts its element's sites in the structure's order.", "Spin–orbit coupling is left out, which can move the gradients at and beside Ce and Pu. In our tests it moved some heavy elements' by next to nothing, and Bi's in Bi₂Se₃ by over half.", "The remaining notes are on the crystal's structure and ground state.", "A partly filled 5f shell has several states in r²SCAN, and a calculation can end in one that is up to 0.1 eV per atom above the lowest, with another gap and another ranking of the magnetic orders.", "r²SCAN puts the filled 5f levels of plutonium too high and the empty ones too low, so the real gap may be much wider than r²SCAN's.", "With spin–orbit coupling a gap in r²SCAN is usually too narrow, so it needn't be nearer the real one than the gap without.", "r²SCAN can choose the wrong magnetic order, or give one to a crystal that really has none."], "caution": "The crystal's structure or ground state is in some doubt; see the notes after the results.", "values": {"sites": {"Ca1": {"Vzz_1e21_V_per_m2": -1.33, "asymmetry": 0.1, "isotope": "43Ca", "quadrupole_coupling_size_MHz": 1.31, "highest_NQR_line_MHz": 0.28}, "Ca2": {"Vzz_1e21_V_per_m2": -1.32, "asymmetry": 0.4, "isotope": "43Ca", "quadrupole_coupling_size_MHz": 1.31, "highest_NQR_line_MHz": 0.275}, "Ce": {"Vzz_1e21_V_per_m2": null}, "Pu": {"Vzz_1e21_V_per_m2": null}, "N1": {"Vzz_1e21_V_per_m2": 0.3, "asymmetry": 0.07, "isotope": "14N", "quadrupole_coupling_size_MHz": 0.149, "highest_NQR_line_MHz": 0.114}, "N2": {"Vzz_1e21_V_per_m2": -0.94, "asymmetry": 0.75, "isotope": "14N", "quadrupole_coupling_size_MHz": 0.463, "highest_NQR_line_MHz": 0.434}}}, "structure": {"cell": {"a": 7.036, "c": 17.077}, "sites": [["Ca", "3a", 0, 0, 0], ["Ca", "9e", 0.5, 0, 0], ["Ce", "3b", 0, 0, 0.5], ["Pu", "9d", 0.5, 0, 0.5], ["N", "6c", 0, 0, 0.2386], ["N", "18h", 0.1646, 0.8354, 0.0927]], "relaxed_in": "r²SCAN", "starting_structure": "a calculated one from the Alexandria database"}, "ground_state": {"method": "r²SCAN", "program": "dft", "energy_above_hull_meV_per_atom": 0, "magnetic_order": "antiferromagnetic"}, "notes_on_the_results": {"notes": ["In 10²¹ V/m², Vzz comes out as +15.0 (asymmetry 0.18) at Ce and +37.5 (asymmetry 0.13) at Pu. That isn't given as a value, since the f shell may be partly filled, and this calculation can't be relied on for which of its orbitals are filled.", "By Löwdin's projections, N1's p orbital along the axis of Vzz holds 1.37 electrons, and the two across it 1.36 each on average; N2's p orbital along the axis of Vzz holds 1.38 electrons, and the two across it 1.37 each on average. These counts move charge from anions to cations, so they compare only between sites with like neighbours, and to about 0.03 electron. In our tests an imbalance of under 0.2 electron followed the gradient poorly.", "The gradients are those of the magnetic state, whose order, uneven filling of the orbitals or slight distortion can give a site a gradient or an asymmetry that the structure's symmetry forbids. Where it makes a site's atoms differ, the largest is given. Vzz runs from +0.27 to +0.30 at N1, from −0.94 to +0.62 at N2 and from −1.32 to −1.24 at Ca2. An NQR line leaves out the hyperfine field of that order, which would split it.", "The remaining notes are on the crystal's structure and ground state.", "The ground state's moments on plutonium are the spins alone, without the orbital moments that spin–orbit coupling brings. The real moments on plutonium, and their order, may be quite different, or they may vanish.", "In its magnetic order, a distortion strains the crystal by up to 0.3% and shifts atoms by up to 0.02 Å, which is averaged out in the structure that is given.", "The ground state's band edges weren't searched for again with spin–orbit coupling, so its gap with that may be too wide."]}, "run_times": {"this_property": ["r²SCAN single point with electric field gradients (32 atoms, 108 k-points, spin-polarised): 6.1 min on 16 vCPUs (Intel Xeon).", "r²SCAN single point (32 atoms, 108 k-points, spin-polarised): 5.4 min on 16 vCPUs (Intel Xeon).", "Together these used 3.1 vCPU-hours."]}}